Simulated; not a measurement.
{"formula": "Cu2CdSiTe4", "space_group": "I-42m", "property": "self-trapping of a carrier as a small polaron", "of": {"carrier": "electron"}, "method": {"name": "r²SCAN+rVV10 supercell at one k-point, searched from several distortions in PBEsol, with the carrier's self-interaction avoided by taking its energy from an orbital of the distorted, neutral cell and its forces from a run with a twentieth of it, and corrected for the cell's size", "program": "VASP 6.6.1, with our DFT code for the permittivities, and pydefect 0.10.1 for the correction", "known_error": "In 34 cases in oxides and halides, of which only three were free holes, it agreed with measurement on whether a carrier traps itself."}, "notes": ["A starting distortion around a single atom was calculated for Cd and Si, and for no other element.", "The values leave out spin–orbit coupling.", "The remaining notes are on the crystal's structure and ground state.", "r²SCAN+rVV10 puts Cu's and Ag's filled d levels too high, so such a compound's gap is typically 0.6 to 1.1 eV too narrow, and can close.", "With spin–orbit coupling a gap in r²SCAN+rVV10 is usually too narrow, so it needn't be nearer the real one than the gap without."], "values": {"trapping_energy_eV": 0.0}, "structure": {"cell": {"a": 6.116, "c": 11.785}, "sites": [["Cu", "4d", 0, 0.5, 0.25], ["Cd", "2a", 0, 0, 0], ["Si", "2b", 0, 0, 0.5], ["Te", "8i", 0.2299, 0.2299, 0.3652]], "relaxed_in": "r²SCAN+rVV10", "starting_structure": "a calculated one from the Materials Project"}, "ground_state": {"method": "r²SCAN+rVV10", "program": "our DFT code", "energy_above_hull_meV_per_atom": 8, "magnetic_order": "none"}, "notes_on_the_results": {"notes": ["The supercell has 48 atoms, and its images lie 11.3 Å apart. In that cell, at one mean-value k-point, away from Γ, VASP relaxed two starting distortions with PBEsol, in which none bound the electron, and then the likeliest of them with r²SCAN+rVV10. In r²SCAN+rVV10, at that k-point, the undistorted cell's lowest empty orbital is 59% on Te, 26% on Si, 8% on Cu and 7% on Cd, counting only what lies within spheres about the atoms, which would miss much of it if it is s-like.", "No self-trapped electron was found. Held on and around one Si (one with 4 Te neighbours), it costs 0.55 eV more than a free electron at the conduction-band bottom, and is on the verge of spreading out. So the trapping energy is given as 0. A large polaron, wider than the cell, isn't ruled out."]}, "run_times": {"this_property": ["Our DFT code, r²SCAN single point, 2 runs (8 atoms): 11 s (75 k-points) and 17 s (200 k-points) on 4 vCPUs (Intel Xeon).", "Our DFT code, r²SCAN single point with band energies, 2 runs (8 atoms, 5×5×5 k-mesh): 8 s (bands at 7 k-points) and 17 s (bands at 70 k-points) on 4 vCPUs (AMD EPYC).", "Our DFT code, r²SCAN DFPT Γ-point phonons, permittivity and Born charges with their ground state (8 atoms, 200 k-points, further k-points of its own for the field's response): 4.3 min on 4 vCPUs (Intel Xeon 6975P-C).", "pydefect, finite-size charge corrections, 2 runs: 2 s each on 4 vCPUs."]}}